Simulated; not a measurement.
{"material": "amorphous CaZrO₃ on 4H-SiC", "family": "amorphous insulators on GaN and silicon carbide", "design": {"channel": "4H-SiC", "host": "Zr", "guest": "Ca", "share": 0.5, "nitrogen": 0}, "what": "one periodic stack of amorphous CaZrO₃ and 4H-SiC(0001), with two interfaces", "formula": "Ca19Zr19C120H24O69Si120", "method": "Quenched from the melt with the learned potential PET-MAD, and partly relaxed in r²SCAN with the channel's inner planes held. The barriers use this stack's line-up, HSE06 edges for the channel, and dielectric-dependent PBE0 edges for the vibrating glass. The channel is two mirrored halves, whose backs are capped with hydrogen and face each other across a gap.", "check_against_measurements": {"summary": "Barriers for holes were compared with 18 photoemission values from three groups, mostly of simple oxides on GaN. A change of insulator within one group's values was 0.63 eV off, against 1.03 eV for predicting no change, but among the metal oxides alone it was hardly better than predicting no change. Barriers for electrons failed the same check (1.6 eV off, no better than no change), and oxynitrides, the interface's own dipole and the other properties are unchecked.", "properties": {"barrier for holes": {"bar": "missed, with an error in a change of 0.63 eV, where 0.5 was allowed and predicting no change gives 1.03", "least_change_taken_as_resolved": "0.65 eV"}}, "failed": {"barrier for electrons": "an error in a change of 1.63 eV, against a bar of 0.50 and 1.60 for predicting no change"}}, "known_limit": "Against 12 measured cases on GaN and SiC, ten of this method's conduction edges were within about 0.8 eV, as often high as low. MgO's was about 3 eV too low, and that of an oxide of Al and Ti 1.5 eV too high. So a change in the barrier for electrons between insulators was no better than predicting none.", "caveats": ["By our own rule, a cell is partly crystallised if its cations' strongest Bragg peak is over half a perfect crystal's. Glassy ones have 0.15 to 0.4 of it, and some lie between.", "The hybrid's gaps of these glasses can miss those of real films by about 2 eV either way. Silica's is 9.9 eV against a measured 8.9 (Afanas'ev and Stesmans, 2000), and MgO's barriers on GaN are 2.3 eV for holes and 0.1 for electrons, against a measured 1.2 and 2.8 (Supardan and colleagues, 2019)."], "quench_ps": 13.8, "partly_crystallised": false, "strongest_bragg_peak_of_the_cations": 0.326, "barriers_ev": {"electrons": 0.897, "holes": 1.817}, "r2scan_gap_at_one_k_point_ev": 2.024, "largest_force_left_ev_angstrom": 0.044, "structure_from_learned_potential": {"lattice_angstrom": [[9.228, 5.328, 0.0], [-9.228, 5.328, 0.0], [0.0, 0.0, 46.388]], "sites_fractional": [["Si", 0.999, 0.4983, 0.5909], ["Si", 0.1689, 0.8332, 0.5927], ["Si", 0.9996, 0.9963, 0.5925], ["Si", 0.1645, 0.3347, 0.5895], ["Si", 0.3381, 0.6665, 0.5918], ["Si", 0.3308, 0.1737, 0.5917], ["Si", 0.4947, 0.4968, 0.5917], ["Si", 0.6666, 0.8354, 0.583], ["Si", 0.4997, 0.0037, 0.5928], ["Si", 0.6648, 0.3299, 0.5907], ["Si", 0.8358, 0.6625, 0.5919], ["Si", 0.8332, 0.1683, 0.5921], ["C", 0.1687, 0.6663, 0.5781], ["C", 0.3332, 0.0039, 0.5787], ["C", 0.1623, 0.165, 0.5774], ["C", 0.334, 0.5, 0.5766], ["C", 0.5004, 0.837, 0.5772], ["C", 0.4998, 0.3349, 0.5775], ["C", 0.6665, 0.6657, 0.5789], ["C", 0.8355, 0.0013, 0.5777], ["C", 0.6661, 0.1647, 0.5774], ["C", 0.8324, 0.498, 0.577], ["C", 1.0, 0.8309, 0.5783], ["C", 0.9975, 0.3324, 0.5768], ["Si", 0.1667, 0.6664, 0.5372], ["Si", 0.3333, 0.0012, 0.5374], ["Si", 0.1659, 0.1658, 0.5368], ["Si", 0.3331, 0.4997, 0.5364], ["Si", 0.4992, 0.8343, 0.536], ["Si", 0.4994, 0.3331, 0.5367], ["Si", 0.6665, 0.6656, 0.5363], ["Si", 0.8346, 0.0013, 0.5361], ["Si", 0.6664, 0.1665, 0.5369], ["Si", 0.8336, 0.4998, 0.5366], ["Si", 0.0007, 0.8328, 0.5372], ["Si", 0.9993, 0.3336, 0.5365], ["C", 0.1667, 0.5, 0.523], ["C", 0.3333, 0.8333, 0.523], ["C", 0.1667, 1.0, 0.523], ["C", 0.3333, 0.3333, 0.523], ["C", 0.5, 0.6667, 0.523], ["C", 0.5, 0.1667, 0.523], ["C", 0.6667, 0.5, 0.523], ["C", 0.8333, 0.8333, 0.523], ["C", 0.6667, 1.0, 0.523], ["C", 0.8333, 0.3333, 0.523], ["C", 0.0, 0.6667, 0.523], ["C", 0.0, 0.1667, 0.523], ["Si", 0.1667, 0.5, 0.4822], ["Si", 0.3333, 0.8333, 0.4822], ["Si", 0.1667, 1.0, 0.4822], ["Si", 0.3333, 0.3333, 0.4822], ["Si", 0.5, 0.6667, 0.4822], ["Si", 0.5, 0.1667, 0.4822], ["Si", 0.6667, 0.5, 0.4822], ["Si", 0.8333, 0.8333, 0.4822], ["Si", 0.6667, 1.0, 0.4822], ["Si", 0.8333, 0.3333, 0.4822], ["Si", 0.0, 0.6667, 0.4822], ["Si", 0.0, 0.1667, 0.4822], ["C", 0.1667, 0.6667, 0.4686], ["C", 0.3333, 0.0, 0.4686], ["C", 0.1667, 0.1667, 0.4686], ["C", 0.3333, 0.5, 0.4686], ["C", 0.5, 0.8333, 0.4686], ["C", 0.5, 0.3333, 0.4686], ["C", 0.6667, 0.6667, 0.4686], ["C", 0.8333, 0.0, 0.4686], ["C", 0.6667, 0.1667, 0.4686], ["C", 0.8333, 0.5, 0.4686], ["C", 0.0, 0.8333, 0.4686], ["C", 0.0, 0.3333, 0.4686], ["Si", 0.1667, 0.6667, 0.4279], ["Si", 0.3333, 0.0, 0.4279], ["Si", 0.1667, 0.1667, 0.4279], ["Si", 0.3333, 0.5, 0.4279], ["Si", 0.5, 0.8333, 0.4279], ["Si", 0.5, 0.3333, 0.4279], ["Si", 0.6667, 0.6667, 0.4279], ["Si", 0.8333, 0.0, 0.4279], ["Si", 0.6667, 0.1667, 0.4279], ["Si", 0.8333, 0.5, 0.4279], ["Si", 0.0, 0.8333, 0.4279], ["Si", 0.0, 0.3333, 0.4279], ["C", 1.0, 0.5, 0.4145], ["C", 0.1667, 0.8333, 0.4145], ["C", 0.0, 0.0, 0.4145], ["C", 0.1667, 0.3333, 0.4145], ["C", 0.3333, 0.6667, 0.4145], ["C", 0.3333, 0.1667, 0.4145], ["C", 0.5, 0.5, 0.4145], ["C", 0.6667, 0.8333, 0.4145], ["C", 0.5, 1.0, 0.4145], ["C", 0.6667, 0.3333, 0.4145], ["C", 0.8333, 0.6667, 0.4145], ["C", 0.8333, 0.1667, 0.4145], ["Si", 1.0, 0.5, 0.3737], ["Si", 0.1667, 0.8333, 0.3737], ["Si", 0.0, 0.0, 0.3737], ["Si", 0.1667, 0.3333, 0.3737], ["Si", 0.3333, 0.6667, 0.3737], ["Si", 0.3333, 0.1667, 0.3737], ["Si", 0.5, 0.5, 0.3737], ["Si", 0.6667, 0.8333, 0.3737], ["Si", 0.5, 1.0, 0.3737], ["Si", 0.6667, 0.3333, 0.3737], ["Si", 0.8333, 0.6667, 0.3737], ["Si", 0.8333, 0.1667, 0.3737], ["C", 0.1667, 0.6667, 0.3601], ["C", 0.3333, 0.0, 0.3601], ["C", 0.1667, 0.1667, 0.3601], ["C", 0.3333, 0.5, 0.3601], ["C", 0.5, 0.8333, 0.3601], ["C", 0.5, 0.3333, 0.3601], ["C", 0.6667, 0.6667, 0.3601], ["C", 0.8333, 0.0, 0.3601], ["C", 0.6667, 0.1667, 0.3601], ["C", 0.8333, 0.5, 0.3601], ["C", 0.0, 0.8333, 0.3601], ["C", 0.0, 0.3333, 0.3601], ["H", 0.1667, 0.6667, 0.337], ["H", 0.3333, 0.0, 0.337], ["H", 0.1667, 0.1667, 0.337], ["H", 0.3333, 0.5, 0.337], ["H", 0.5, 0.8333, 0.337], ["H", 0.5, 0.3333, 0.337], ["H", 0.6667, 0.6667, 0.337], ["H", 0.8333, 0.0, 0.337], ["H", 0.6667, 0.1667, 0.337], ["H", 0.8333, 0.5, 0.337], ["H", 0.0, 0.8333, 0.337], ["H", 0.0, 0.3333, 0.337], ["Si", 1.0, 0.5011, 0.0014], ["Si", 0.1667, 0.8395, 0.0003], ["Si", 0.9991, 0.0022, 1.0], ["Si", 0.1683, 0.3366, 0.9991], ["Si", 0.3352, 0.6709, 0.0], ["Si", 0.3408, 0.1776, 0.9991], ["Si", 0.5042, 0.5086, 0.9994], ["Si", 0.6676, 0.8386, 0.0016], ["Si", 0.4986, 0.0033, 0.9995], ["Si", 0.6692, 0.337, 0.0], ["Si", 0.8345, 0.6723, 0.0016], ["Si", 0.8336, 0.1654, 0.9999], ["C", 0.1677, 0.6704, 0.013], ["C", 0.3336, 0.0056, 0.0131], ["C", 0.1684, 0.1701, 0.0125], ["C", 0.3347, 0.5035, 0.0129], ["C", 0.4993, 0.8367, 0.0137], ["C", 0.5048, 0.3419, 0.0135], ["C", 0.6679, 0.6717, 0.0141], ["C", 0.8347, 0.0024, 0.0144], ["C", 0.6674, 0.1683, 0.013], ["C", 0.8353, 0.5037, 0.0139], ["C", 0.0015, 0.8379, 0.0141], ["C", 0.0006, 0.3346, 0.0131], ["Si", 0.167, 0.6674, 0.0543], ["Si", 0.3334, 0.0012, 0.054], ["Si", 0.1671, 0.1673, 0.0538], ["Si", 0.3336, 0.5003, 0.054], ["Si", 0.4996, 0.8339, 0.0544], ["Si", 0.5008, 0.3349, 0.0541], ["Si", 0.6666, 0.6671, 0.0546], ["Si", 0.8337, 0.0005, 0.0547], ["Si", 0.6665, 0.1666, 0.054], ["Si", 0.8335, 0.5003, 0.0546], ["Si", 0.0005, 0.8345, 0.0546], ["Si", 0.0, 0.3332, 0.0542], ["C", 0.1667, 0.5, 0.0677], ["C", 0.3333, 0.8333, 0.0677], ["C", 0.1667, 1.0, 0.0677], ["C", 0.3333, 0.3333, 0.0677], ["C", 0.5, 0.6667, 0.0677], ["C", 0.5, 0.1667, 0.0677], ["C", 0.6667, 0.5, 0.0677], ["C", 0.8333, 0.8333, 0.0677], ["C", 0.6667, 1.0, 0.0677], ["C", 0.8333, 0.3333, 0.0677], ["C", 0.0, 0.6667, 0.0677], ["C", 0.0, 0.1667, 0.0677], ["Si", 0.1667, 0.5, 0.1086], ["Si", 0.3333, 0.8333, 0.1086], ["Si", 0.1667, 1.0, 0.1086], ["Si", 0.3333, 0.3333, 0.1086], ["Si", 0.5, 0.6667, 0.1086], ["Si", 0.5, 0.1667, 0.1086], ["Si", 0.6667, 0.5, 0.1086], ["Si", 0.8333, 0.8333, 0.1086], ["Si", 0.6667, 1.0, 0.1086], ["Si", 0.8333, 0.3333, 0.1086], ["Si", 0.0, 0.6667, 0.1086], ["Si", 0.0, 0.1667, 0.1086], ["C", 0.1667, 0.6667, 0.1222], ["C", 0.3333, 0.0, 0.1222], ["C", 0.1667, 0.1667, 0.1222], ["C", 0.3333, 0.5, 0.1222], ["C", 0.5, 0.8333, 0.1222], ["C", 0.5, 0.3333, 0.1222], ["C", 0.6667, 0.6667, 0.1222], ["C", 0.8333, 0.0, 0.1222], ["C", 0.6667, 0.1667, 0.1222], ["C", 0.8333, 0.5, 0.1222], ["C", 0.0, 0.8333, 0.1222], ["C", 0.0, 0.3333, 0.1222], ["Si", 0.1667, 0.6667, 0.1628], ["Si", 0.3333, 0.0, 0.1628], ["Si", 0.1667, 0.1667, 0.1628], ["Si", 0.3333, 0.5, 0.1628], ["Si", 0.5, 0.8333, 0.1628], ["Si", 0.5, 0.3333, 0.1628], ["Si", 0.6667, 0.6667, 0.1628], ["Si", 0.8333, 0.0, 0.1628], ["Si", 0.6667, 0.1667, 0.1628], ["Si", 0.8333, 0.5, 0.1628], ["Si", 0.0, 0.8333, 0.1628], ["Si", 0.0, 0.3333, 0.1628], ["C", 1.0, 0.5, 0.1763], ["C", 0.1667, 0.8333, 0.1763], ["C", 0.0, 0.0, 0.1763], ["C", 0.1667, 0.3333, 0.1763], ["C", 0.3333, 0.6667, 0.1763], ["C", 0.3333, 0.1667, 0.1763], ["C", 0.5, 0.5, 0.1763], ["C", 0.6667, 0.8333, 0.1763], ["C", 0.5, 1.0, 0.1763], ["C", 0.6667, 0.3333, 0.1763], ["C", 0.8333, 0.6667, 0.1763], ["C", 0.8333, 0.1667, 0.1763], ["Si", 1.0, 0.5, 0.2171], ["Si", 0.1667, 0.8333, 0.2171], ["Si", 0.0, 0.0, 0.2171], ["Si", 0.1667, 0.3333, 0.2171], ["Si", 0.3333, 0.6667, 0.2171], ["Si", 0.3333, 0.1667, 0.2171], ["Si", 0.5, 0.5, 0.2171], ["Si", 0.6667, 0.8333, 0.2171], ["Si", 0.5, 1.0, 0.2171], ["Si", 0.6667, 0.3333, 0.2171], ["Si", 0.8333, 0.6667, 0.2171], ["Si", 0.8333, 0.1667, 0.2171], ["C", 0.1667, 0.6667, 0.2307], ["C", 0.3333, 0.0, 0.2307], ["C", 0.1667, 0.1667, 0.2307], ["C", 0.3333, 0.5, 0.2307], ["C", 0.5, 0.8333, 0.2307], ["C", 0.5, 0.3333, 0.2307], ["C", 0.6667, 0.6667, 0.2307], ["C", 0.8333, 0.0, 0.2307], ["C", 0.6667, 0.1667, 0.2307], ["C", 0.8333, 0.5, 0.2307], ["C", 0.0, 0.8333, 0.2307], ["C", 0.0, 0.3333, 0.2307], ["H", 0.1667, 0.6667, 0.2538], ["H", 0.3333, 0.0, 0.2538], ["H", 0.1667, 0.1667, 0.2538], ["H", 0.3333, 0.5, 0.2538], ["H", 0.5, 0.8333, 0.2538], ["H", 0.5, 0.3333, 0.2538], ["H", 0.6667, 0.6667, 0.2538], ["H", 0.8333, 0.0, 0.2538], ["H", 0.6667, 0.1667, 0.2538], ["H", 0.8333, 0.5, 0.2538], ["H", 0.0, 0.8333, 0.2538], ["H", 0.0, 0.3333, 0.2538], ["O", 0.648, 0.01, 0.7954], ["Zr", 0.8037, 0.4697, 0.6541], ["Ca", 0.8174, 0.4957, 0.8673], ["Ca", 0.6669, 0.6898, 0.6522], ["O", 0.0159, 0.366, 0.9106], ["Ca", 0.7952, 0.561, 0.7745], ["O", 0.1692, 0.3456, 0.9636], ["O", 0.988, 0.9981, 0.9647], ["O", 0.0726, 0.8186, 0.7437], ["O", 0.6985, 0.8055, 0.9119], ["O", 0.0042, 0.3006, 0.7327], ["O", 0.54, 0.8606, 0.7151], ["O", 0.2179, 0.7174, 0.7108], ["O", 0.8376, 0.1636, 0.6267], ["Zr", 0.6052, 0.9244, 0.8768], ["O", 0.1548, 0.6821, 0.9198], ["O", 0.2559, 0.5008, 0.6779], ["O", 0.3253, 0.1984, 0.6267], ["Zr", 0.3154, 0.3637, 0.6552], ["Ca", 0.5434, 0.3783, 0.9358], ["O", 0.9449, 0.5223, 0.7458], ["O", 0.5153, 0.5326, 0.9637], ["O", 0.0003, 0.5003, 0.9646], ["O", 0.7955, 0.0385, 0.8532], ["Ca", 0.3315, 0.5394, 0.8603], ["O", 0.9974, 0.0862, 0.9069], ["Ca", 0.0056, 0.3268, 0.6575], ["Ca", 0.39, 0.1339, 0.8657], ["O", 0.8681, 0.3318, 0.8582], ["O", 0.3563, 0.7147, 0.7605], ["O", 0.8356, 0.1521, 0.9648], ["O", 0.3597, 0.2013, 0.9646], ["Ca", 0.1828, 0.247, 0.8109], ["O", 0.6773, 0.342, 0.9652], ["O", 0.6647, 0.3224, 0.6256], ["O", 0.6948, 0.6363, 0.7396], ["Zr", 0.9538, 0.2142, 0.8756], ["Zr", 0.5476, 0.4625, 0.7145], ["O", 0.6647, 0.8429, 0.9662], ["O", 0.9277, 0.0038, 0.7198], ["O", 0.667, 0.4828, 0.6795], ["Zr", 0.8462, 0.3298, 0.7235], ["O", 0.7579, 0.9214, 0.6713], ["Ca", 0.8806, 0.0898, 0.7611], ["Ca", 0.7494, 0.878, 0.8162], ["O", 0.565, 0.3891, 0.868], ["O", 0.0698, 0.7118, 0.7951], ["Ca", 0.1808, 0.2432, 0.7217], ["Zr", 0.3662, 0.6446, 0.7118], ["Ca", 0.5003, 0.6194, 0.7754], ["Zr", 0.7259, 0.8234, 0.7166], ["Zr", 0.0345, 0.7567, 0.7026], ["O", 0.1769, 0.8344, 0.6275], ["Zr", 0.8316, 0.9958, 0.9343], ["Zr", 0.5415, 0.9434, 0.7581], ["Ca", 0.1915, 0.6602, 0.6526], ["O", 0.5351, 0.75, 0.8535], ["Zr", 0.3315, 0.8922, 0.9336], ["O", 0.8602, 0.7665, 0.6888], ["Ca", 0.6928, 0.1764, 0.8274], ["O", 0.8425, 0.6786, 0.9664], ["O", 0.3374, 0.6725, 0.9639], ["O", 0.6908, 0.6268, 0.8108], ["O", 0.3827, 0.9972, 0.7694], ["O", 0.8229, 0.6414, 0.627], ["O", 0.7496, 0.0895, 0.9083], ["O", 0.3642, 0.6778, 0.6257], ["O", 0.3155, 0.0399, 0.9113], ["O", 0.6812, 0.8536, 0.7598], ["O", 0.1423, 0.9441, 0.6828], ["Ca", 0.3277, 0.0329, 0.6525], ["O", 0.4817, 0.9949, 0.9645], ["O", 0.1675, 0.345, 0.6243], ["O", 0.8144, 0.5087, 0.9144], ["O", 0.7951, 0.2873, 0.6809], ["O", 0.5851, 0.3433, 0.7445], ["O", 0.9906, 0.4922, 0.6263], ["O", 0.2639, 0.1931, 0.7655], ["O", 0.4974, 0.0035, 0.6278], ["O", 0.1066, 0.2011, 0.6741], ["O", 0.3724, 0.2036, 0.8195], ["Zr", 0.1757, 0.4938, 0.9345], ["O", 0.7021, 0.1456, 0.7427], ["Ca", 0.1168, 0.9485, 0.7832], ["Zr", 0.5414, 0.4323, 0.8268], ["O", 0.6414, 0.3451, 0.8026], ["O", 0.1444, 0.3019, 0.8567], ["O", 0.9782, 0.0345, 0.7987], ["O", 0.9803, 0.5717, 0.6805], ["Zr", 0.4491, 0.2049, 0.775], ["Ca", 0.6688, 0.0606, 0.6604], ["Ca", 0.1771, 0.122, 0.9351], ["O", 0.3536, 0.5259, 0.9128], ["O", 0.9875, 0.9829, 0.6274], ["O", 0.3764, 0.4865, 0.7357], ["O", 0.158, 0.8354, 0.9644], ["Ca", 0.7965, 0.285, 0.9328], ["O", 0.4598, 0.8304, 0.9135], ["Zr", 0.5213, 0.6984, 0.9354], ["O", 0.5447, 0.6421, 0.6932], ["Zr", 0.9664, 0.6401, 0.9405], ["Zr", 0.1447, 0.6873, 0.7592], ["Zr", 0.975, 0.9877, 0.671], ["O", 0.5247, 0.0397, 0.8606], ["O", 0.3775, 0.3005, 0.6906], ["O", 0.3838, 0.4741, 0.816], ["O", 0.4881, 0.4955, 0.6271]]}, "structure_after_r2scan": {"lattice_angstrom": [[9.228, 5.328, 0.0], [-9.228, 5.328, 0.0], [0.0, 0.0, 46.388]], "sites_fractional": [["Si", 0.9986, 0.4955, 0.5907], ["Si", 0.1687, 0.8315, 0.5929], ["Si", 0.9977, 0.9927, 0.5922], ["Si", 0.1631, 0.3315, 0.5895], ["Si", 0.3384, 0.6642, 0.5915], ["Si", 0.3295, 0.1695, 0.5912], ["Si", 0.4927, 0.4929, 0.5913], ["Si", 0.6654, 0.8334, 0.5829], ["Si", 0.4989, 0.0015, 0.5927], ["Si", 0.6651, 0.3276, 0.5906], ["Si", 0.8353, 0.6598, 0.5917], ["Si", 0.8324, 0.1655, 0.5918], ["C", 0.1683, 0.6644, 0.5783], ["C", 0.3326, 0.0013, 0.5785], ["C", 0.1611, 0.1623, 0.5774], ["C", 0.3324, 0.497, 0.5764], ["C", 0.4994, 0.835, 0.5769], ["C", 0.4995, 0.3319, 0.5774], ["C", 0.6654, 0.6635, 0.5791], ["C", 0.8345, 0.9988, 0.5774], ["C", 0.6656, 0.1625, 0.5773], ["C", 0.8321, 0.4959, 0.5769], ["C", 0.9995, 0.8284, 0.5783], ["C", 0.9971, 0.3302, 0.5767], ["Si", 0.1667, 0.6659, 0.5374], ["Si", 0.3333, 0.0008, 0.5374], ["Si", 0.1656, 0.1652, 0.5368], ["Si", 0.3326, 0.499, 0.5364], ["Si", 0.4993, 0.8343, 0.5359], ["Si", 0.4993, 0.3325, 0.5368], ["Si", 0.6664, 0.6654, 0.5362], ["Si", 0.8343, 0.0009, 0.536], ["Si", 0.6663, 0.1661, 0.5369], ["Si", 0.8338, 0.4994, 0.5366], ["Si", 0.0007, 0.8323, 0.5373], ["Si", 0.9991, 0.3331, 0.5365], ["C", 0.1667, 0.5, 0.523], ["C", 0.3333, 0.8333, 0.523], ["C", 0.1667, 1.0, 0.523], ["C", 0.3333, 0.3333, 0.523], ["C", 0.5, 0.6667, 0.523], ["C", 0.5, 0.1667, 0.523], ["C", 0.6667, 0.5, 0.523], ["C", 0.8333, 0.8333, 0.523], ["C", 0.6667, 1.0, 0.523], ["C", 0.8333, 0.3333, 0.523], ["C", 0.0, 0.6667, 0.523], ["C", 0.0, 0.1667, 0.523], ["Si", 0.1667, 0.5, 0.4822], ["Si", 0.3333, 0.8333, 0.4822], ["Si", 0.1667, 1.0, 0.4822], ["Si", 0.3333, 0.3333, 0.4822], ["Si", 0.5, 0.6667, 0.4822], ["Si", 0.5, 0.1667, 0.4822], ["Si", 0.6667, 0.5, 0.4822], ["Si", 0.8333, 0.8333, 0.4822], ["Si", 0.6667, 1.0, 0.4822], ["Si", 0.8333, 0.3333, 0.4822], ["Si", 0.0, 0.6667, 0.4822], ["Si", 0.0, 0.1667, 0.4822], ["C", 0.1667, 0.6667, 0.4686], ["C", 0.3333, 0.0, 0.4686], ["C", 0.1667, 0.1667, 0.4686], ["C", 0.3333, 0.5, 0.4686], ["C", 0.5, 0.8333, 0.4686], ["C", 0.5, 0.3333, 0.4686], ["C", 0.6667, 0.6667, 0.4686], ["C", 0.8333, 0.0, 0.4686], ["C", 0.6667, 0.1667, 0.4686], ["C", 0.8333, 0.5, 0.4686], ["C", 0.0, 0.8333, 0.4686], ["C", 0.0, 0.3333, 0.4686], ["Si", 0.1667, 0.6667, 0.4279], ["Si", 0.3333, 0.0, 0.4279], ["Si", 0.1667, 0.1667, 0.4279], ["Si", 0.3333, 0.5, 0.4279], ["Si", 0.5, 0.8333, 0.4279], ["Si", 0.5, 0.3333, 0.4279], ["Si", 0.6667, 0.6667, 0.4279], ["Si", 0.8333, 0.0, 0.4279], ["Si", 0.6667, 0.1667, 0.4279], ["Si", 0.8333, 0.5, 0.4279], ["Si", 0.0, 0.8333, 0.4279], ["Si", 0.0, 0.3333, 0.4279], ["C", 1.0, 0.5, 0.4145], ["C", 0.1667, 0.8333, 0.4145], ["C", 0.0, 0.0, 0.4145], ["C", 0.1667, 0.3333, 0.4145], ["C", 0.3333, 0.6667, 0.4145], ["C", 0.3333, 0.1667, 0.4145], ["C", 0.5, 0.5, 0.4145], ["C", 0.6667, 0.8333, 0.4145], ["C", 0.5, 1.0, 0.4145], ["C", 0.6667, 0.3333, 0.4145], ["C", 0.8333, 0.6667, 0.4145], ["C", 0.8333, 0.1667, 0.4145], ["Si", 1.0, 0.5, 0.3737], ["Si", 0.1667, 0.8333, 0.3737], ["Si", 0.0, 0.0, 0.3737], ["Si", 0.1667, 0.3333, 0.3737], ["Si", 0.3333, 0.6667, 0.3737], ["Si", 0.3333, 0.1667, 0.3737], ["Si", 0.5, 0.5, 0.3737], ["Si", 0.6667, 0.8333, 0.3737], ["Si", 0.5, 1.0, 0.3737], ["Si", 0.6667, 0.3333, 0.3737], ["Si", 0.8333, 0.6667, 0.3737], ["Si", 0.8333, 0.1667, 0.3737], ["C", 0.1667, 0.6667, 0.3601], ["C", 0.3333, 0.0, 0.3601], ["C", 0.1667, 0.1667, 0.3601], ["C", 0.3333, 0.5, 0.3601], ["C", 0.5, 0.8333, 0.3601], ["C", 0.5, 0.3333, 0.3601], ["C", 0.6667, 0.6667, 0.3601], ["C", 0.8333, 0.0, 0.3601], ["C", 0.6667, 0.1667, 0.3601], ["C", 0.8333, 0.5, 0.3601], ["C", 0.0, 0.8333, 0.3601], ["C", 0.0, 0.3333, 0.3601], ["H", 0.1667, 0.6667, 0.337], ["H", 0.3333, 0.0, 0.337], ["H", 0.1667, 0.1667, 0.337], ["H", 0.3333, 0.5, 0.337], ["H", 0.5, 0.8333, 0.337], ["H", 0.5, 0.3333, 0.337], ["H", 0.6667, 0.6667, 0.337], ["H", 0.8333, 0.0, 0.337], ["H", 0.6667, 0.1667, 0.337], ["H", 0.8333, 0.5, 0.337], ["H", 0.0, 0.8333, 0.337], ["H", 0.0, 0.3333, 0.337], ["Si", 0.9991, 0.4989, 0.001], ["Si", 0.166, 0.8376, 0.9999], ["Si", 0.9981, 0.0001, 0.0002], ["Si", 0.1673, 0.3349, 0.9992], ["Si", 0.3352, 0.669, 0.9998], ["Si", 0.3385, 0.1746, 0.999], ["Si", 0.5036, 0.5061, 0.9997], ["Si", 0.6671, 0.8366, 0.0016], ["Si", 0.4983, 0.0013, 0.9994], ["Si", 0.6682, 0.3344, 0.9997], ["Si", 0.8342, 0.67, 0.0011], ["Si", 0.833, 0.1639, 1.0], ["C", 0.1672, 0.6688, 0.0126], ["C", 0.3331, 0.0036, 0.0129], ["C", 0.1673, 0.1684, 0.0125], ["C", 0.3342, 0.502, 0.0129], ["C", 0.4991, 0.835, 0.0136], ["C", 0.5036, 0.339, 0.0133], ["C", 0.668, 0.6699, 0.014], ["C", 0.8338, 0.0007, 0.0144], ["C", 0.6667, 0.1666, 0.013], ["C", 0.8344, 0.5016, 0.0137], ["C", 0.0009, 0.8358, 0.0139], ["C", 0.9999, 0.3332, 0.0132], ["Si", 0.1669, 0.6671, 0.054], ["Si", 0.3331, 0.0007, 0.0539], ["Si", 0.1668, 0.1669, 0.0537], ["Si", 0.3335, 0.5001, 0.0539], ["Si", 0.4995, 0.8336, 0.0543], ["Si", 0.5006, 0.3344, 0.054], ["Si", 0.6668, 0.6669, 0.0545], ["Si", 0.8334, 0.0001, 0.0546], ["Si", 0.6664, 0.1663, 0.0539], ["Si", 0.8333, 0.4999, 0.0543], ["Si", 0.0004, 0.834, 0.0544], ["Si", 0.9998, 0.333, 0.0541], ["C", 0.1667, 0.5, 0.0677], ["C", 0.3333, 0.8333, 0.0677], ["C", 0.1667, 1.0, 0.0677], ["C", 0.3333, 0.3333, 0.0677], ["C", 0.5, 0.6667, 0.0677], ["C", 0.5, 0.1667, 0.0677], ["C", 0.6667, 0.5, 0.0677], ["C", 0.8333, 0.8333, 0.0677], ["C", 0.6667, 1.0, 0.0677], ["C", 0.8333, 0.3333, 0.0677], ["C", 0.0, 0.6667, 0.0677], ["C", 0.0, 0.1667, 0.0677], ["Si", 0.1667, 0.5, 0.1086], ["Si", 0.3333, 0.8333, 0.1086], ["Si", 0.1667, 1.0, 0.1086], ["Si", 0.3333, 0.3333, 0.1086], ["Si", 0.5, 0.6667, 0.1086], ["Si", 0.5, 0.1667, 0.1086], ["Si", 0.6667, 0.5, 0.1086], ["Si", 0.8333, 0.8333, 0.1086], ["Si", 0.6667, 1.0, 0.1086], ["Si", 0.8333, 0.3333, 0.1086], ["Si", 0.0, 0.6667, 0.1086], ["Si", 0.0, 0.1667, 0.1086], ["C", 0.1667, 0.6667, 0.1222], ["C", 0.3333, 0.0, 0.1222], ["C", 0.1667, 0.1667, 0.1222], ["C", 0.3333, 0.5, 0.1222], ["C", 0.5, 0.8333, 0.1222], ["C", 0.5, 0.3333, 0.1222], ["C", 0.6667, 0.6667, 0.1222], ["C", 0.8333, 0.0, 0.1222], ["C", 0.6667, 0.1667, 0.1222], ["C", 0.8333, 0.5, 0.1222], ["C", 0.0, 0.8333, 0.1222], ["C", 0.0, 0.3333, 0.1222], ["Si", 0.1667, 0.6667, 0.1628], ["Si", 0.3333, 0.0, 0.1628], ["Si", 0.1667, 0.1667, 0.1628], ["Si", 0.3333, 0.5, 0.1628], ["Si", 0.5, 0.8333, 0.1628], ["Si", 0.5, 0.3333, 0.1628], ["Si", 0.6667, 0.6667, 0.1628], ["Si", 0.8333, 0.0, 0.1628], ["Si", 0.6667, 0.1667, 0.1628], ["Si", 0.8333, 0.5, 0.1628], ["Si", 0.0, 0.8333, 0.1628], ["Si", 0.0, 0.3333, 0.1628], ["C", 1.0, 0.5, 0.1763], ["C", 0.1667, 0.8333, 0.1763], ["C", 0.0, 0.0, 0.1763], ["C", 0.1667, 0.3333, 0.1763], ["C", 0.3333, 0.6667, 0.1763], ["C", 0.3333, 0.1667, 0.1763], ["C", 0.5, 0.5, 0.1763], ["C", 0.6667, 0.8333, 0.1763], ["C", 0.5, 1.0, 0.1763], ["C", 0.6667, 0.3333, 0.1763], ["C", 0.8333, 0.6667, 0.1763], ["C", 0.8333, 0.1667, 0.1763], ["Si", 1.0, 0.5, 0.2171], ["Si", 0.1667, 0.8333, 0.2171], ["Si", 0.0, 0.0, 0.2171], ["Si", 0.1667, 0.3333, 0.2171], ["Si", 0.3333, 0.6667, 0.2171], ["Si", 0.3333, 0.1667, 0.2171], ["Si", 0.5, 0.5, 0.2171], ["Si", 0.6667, 0.8333, 0.2171], ["Si", 0.5, 1.0, 0.2171], ["Si", 0.6667, 0.3333, 0.2171], ["Si", 0.8333, 0.6667, 0.2171], ["Si", 0.8333, 0.1667, 0.2171], ["C", 0.1667, 0.6667, 0.2307], ["C", 0.3333, 0.0, 0.2307], ["C", 0.1667, 0.1667, 0.2307], ["C", 0.3333, 0.5, 0.2307], ["C", 0.5, 0.8333, 0.2307], ["C", 0.5, 0.3333, 0.2307], ["C", 0.6667, 0.6667, 0.2307], ["C", 0.8333, 0.0, 0.2307], ["C", 0.6667, 0.1667, 0.2307], ["C", 0.8333, 0.5, 0.2307], ["C", 0.0, 0.8333, 0.2307], ["C", 0.0, 0.3333, 0.2307], ["H", 0.1667, 0.6667, 0.2538], ["H", 0.3333, 0.0, 0.2538], ["H", 0.1667, 0.1667, 0.2538], ["H", 0.3333, 0.5, 0.2538], ["H", 0.5, 0.8333, 0.2538], ["H", 0.5, 0.3333, 0.2538], ["H", 0.6667, 0.6667, 0.2538], ["H", 0.8333, 0.0, 0.2538], ["H", 0.6667, 0.1667, 0.2538], ["H", 0.8333, 0.5, 0.2538], ["H", 0.0, 0.8333, 0.2538], ["H", 0.0, 0.3333, 0.2538], ["O", 0.643, 0.9734, 0.7965], ["Zr", 0.8066, 0.466, 0.6538], ["Ca", 0.8225, 0.4793, 0.8669], ["Ca", 0.6598, 0.6743, 0.6519], ["O", 0.0182, 0.3592, 0.9096], ["Ca", 0.8121, 0.5612, 0.7741], ["O", 0.1675, 0.344, 0.9638], ["O", 0.986, 0.9937, 0.9649], ["O", 0.0391, 0.7691, 0.7462], ["O", 0.7006, 0.8015, 0.9121], ["O", 0.9887, 0.2621, 0.7314], ["O", 0.5326, 0.83, 0.7163], ["O", 0.2119, 0.6981, 0.7141], ["O", 0.8369, 0.1592, 0.6264], ["Zr", 0.6119, 0.9091, 0.877], ["O", 0.1565, 0.6745, 0.9198], ["O", 0.2493, 0.4871, 0.6776], ["O", 0.3218, 0.1903, 0.6262], ["Zr", 0.3117, 0.3516, 0.6542], ["Ca", 0.5324, 0.3657, 0.9366], ["O", 0.943, 0.4779, 0.7509], ["O", 0.5146, 0.5271, 0.964], ["O", 0.9989, 0.4959, 0.9642], ["O", 0.8022, 0.0222, 0.8532], ["Ca", 0.3415, 0.5202, 0.8598], ["O", 0.9959, 0.0736, 0.9073], ["Ca", 0.0038, 0.3182, 0.6588], ["Ca", 0.3929, 0.1086, 0.8648], ["O", 0.8695, 0.3142, 0.8561], ["O", 0.3514, 0.6795, 0.7614], ["O", 0.8349, 0.15, 0.9649], ["O", 0.3531, 0.1946, 0.9643], ["Ca", 0.1863, 0.2213, 0.811], ["O", 0.674, 0.3361, 0.9648], ["O", 0.6681, 0.3201, 0.6254], ["O", 0.6858, 0.6015, 0.7388], ["Zr", 0.956, 0.2023, 0.8755], ["Zr", 0.5397, 0.4323, 0.7128], ["O", 0.6644, 0.8395, 0.9661], ["O", 0.9241, 0.9731, 0.7198], ["O", 0.6574, 0.4654, 0.6774], ["Zr", 0.8294, 0.2955, 0.7257], ["O", 0.753, 0.9045, 0.6719], ["Ca", 0.8771, 0.0575, 0.7613], ["Ca", 0.7515, 0.8524, 0.8176], ["O", 0.5709, 0.3619, 0.8657], ["O", 0.0834, 0.6955, 0.7966], ["Ca", 0.1731, 0.214, 0.721], ["Zr", 0.3594, 0.6178, 0.7125], ["Ca", 0.4997, 0.588, 0.7747], ["Zr", 0.7214, 0.795, 0.7165], ["Zr", 0.0358, 0.7446, 0.7036], ["O", 0.1786, 0.8342, 0.6276], ["Zr", 0.831, 0.9934, 0.9352], ["Zr", 0.5348, 0.9074, 0.7595], ["Ca", 0.1929, 0.656, 0.6516], ["O", 0.5432, 0.7331, 0.8541], ["Zr", 0.3343, 0.8801, 0.9339], ["O", 0.8575, 0.7446, 0.6876], ["Ca", 0.6958, 0.1534, 0.826], ["O", 0.842, 0.6728, 0.9659], ["O", 0.3392, 0.6709, 0.9634], ["O", 0.6957, 0.6025, 0.8111], ["O", 0.3779, 0.9672, 0.7679], ["O", 0.8218, 0.6359, 0.6268], ["O", 0.7521, 0.086, 0.9078], ["O", 0.367, 0.6751, 0.6253], ["O", 0.3146, 0.0225, 0.9103], ["O", 0.6809, 0.8226, 0.7597], ["O", 0.1431, 0.9342, 0.6844], ["Ca", 0.331, 0.0345, 0.6539], ["O", 0.4829, 0.9917, 0.9643], ["O", 0.1643, 0.339, 0.6244], ["O", 0.8202, 0.5038, 0.9136], ["O", 0.792, 0.2762, 0.6822], ["O", 0.5822, 0.3012, 0.7386], ["O", 0.9914, 0.4873, 0.6262], ["O", 0.2702, 0.1694, 0.7637], ["O", 0.4966, 0.0005, 0.6278], ["O", 0.0984, 0.1828, 0.6735], ["O", 0.3753, 0.1754, 0.8179], ["Zr", 0.1761, 0.4869, 0.9341], ["O", 0.6926, 0.1083, 0.7443], ["Ca", 0.1267, 0.9255, 0.7829], ["Zr", 0.5448, 0.4024, 0.8249], ["O", 0.6419, 0.3218, 0.7982], ["O", 0.1457, 0.2851, 0.8559], ["O", 0.9835, 0.0084, 0.7984], ["O", 0.9845, 0.5661, 0.6799], ["Zr", 0.4547, 0.1783, 0.7719], ["Ca", 0.6704, 0.0517, 0.6596], ["Ca", 0.1723, 0.0929, 0.9345], ["O", 0.3566, 0.5171, 0.9128], ["O", 0.9812, 0.9736, 0.627], ["O", 0.3697, 0.4556, 0.7346], ["O", 0.1578, 0.8344, 0.9637], ["Ca", 0.7983, 0.2825, 0.9329], ["O", 0.4622, 0.8209, 0.9131], ["Zr", 0.5234, 0.6909, 0.9358], ["O", 0.5367, 0.6165, 0.6927], ["Zr", 0.9683, 0.6379, 0.94], ["Zr", 0.1401, 0.653, 0.7602], ["Zr", 0.9697, 0.9692, 0.6707], ["O", 0.5293, 0.019, 0.8592], ["O", 0.3691, 0.2737, 0.6883], ["O", 0.3884, 0.4478, 0.8154], ["O", 0.4825, 0.4868, 0.6267]]}, "definitions": "The barrier for holes is the channel's valence edge less the insulator's, and that for electrons is the insulator's conduction edge less the channel's. By our own rule, the glass's valence edge passes over one filled level for every 20 anions, which in oxides usually puts it 0.2 to 0.7 eV under the highest, and with nitrogen can put it further. Its conduction edge passes over up to as many empty levels that are spread over fewer than ten atoms.", "run_times": ["r²SCAN and HSE06 on the channel's crystal (8 atoms): 8 s on 16 vCPUs (Intel Xeon).", "melt, quench and vibrations of the glass with PET-MAD, 6 runs (105 atoms): 1,659 to 1,747 s each on 4 vCPUs (AMD EPYC).", "r²SCAN relaxation of the glass in the DFT code, 6 runs (105 atoms): 138 to 1,186 s each on 16 vCPUs (AMD EPYC, Intel Xeon).", "levels of the glass in the DFT code, once with HSE06 and twice with dielectric-dependent PBE0, 6 runs (105 atoms): 215 to 471 s each on 16 vCPUs (AMD EPYC, Intel Xeon).", "melt and quench of the insulator on the channel with PET-MAD, 10 runs (275 atoms): 671 to 1,191 s each on 16 vCPUs (AMD EPYC, Intel Xeon).", "r²SCAN relaxation of the stack in the DFT code, 10 runs (371 atoms): 197 to 833 s each on 16 vCPUs (AMD EPYC, Intel Xeon)."]}